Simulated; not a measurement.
{"formula": "Hf4GaSnC2", "space_group": "P-6m2", "property": "Mössbauer parameters", "of": {"nucleus": "119Sn"}, "method": {"name": "r²SCAN", "program": "dft", "known_error": "In our tests its isomer shifts missed 27 measured ones by 0.12 mm/s on average, and its splittings were typically a quarter off, and too large for tin(II)."}, "notes": ["The parameters are for atoms at rest. Velocities are for the γ ray of 23.87 keV. The splitting has the sign of eQVzz, for the excited level's tabulated quadrupole moment Q of −132 mb (Stone, IAEA, INDC(NDS)-0833, 2021).", "The isomer shift is against CaSnO₃ or SnO₂, from the density at the nucleus by a straight line that is fitted to the measured shifts of 27 sites. How well it ranks similar crystals hasn't been tested.", "Spin–orbit coupling is left out, which can move the gradients at and beside Hf and Sn. In our tests it moved some heavy elements' by next to nothing, and Bi's in Bi₂Se₃ by over half."], "structure": {"cell": {"a": 3.308, "c": 14.142}, "sites": [["Hf", "2g", 0, 0, 0.3309], ["Hf", "2h", "1/3", "2/3", 0.1566], ["Ga", "1a", 0, 0, 0], ["Sn", "1d", "1/3", "2/3", 0.5], ["C", "2i", "2/3", "1/3", 0.244]], "relaxed_in": "r²SCAN", "starting_structure": "a calculated one from the Open Quantum Materials Database"}, "values": {"sites": {"Sn": {"isomer_shift_mm_per_s": 2.01, "quadrupole_splitting_mm_per_s": 2.44, "Vzz_1e21_V_per_m2": -29.4, "asymmetry": 0, "Vzz_axis": "along c"}}}, "ground_state": {"method": "r²SCAN", "program": "dft", "energy_above_hull_meV_per_atom": 17, "magnetic_order": "none"}, "notes_on_the_results": {"notes": ["By Löwdin's projections, Sn's valence shell holds 1.39 s and 2.83 p electrons, of which the p orbital along the axis of Vzz holds 1.20 electrons, and the two across it 0.81 each on average. These counts move charge from anions to cations, so they compare only between sites with like neighbours, and to about 0.03 electron. In our tests such counts followed large changes of a gradient, but not always those of about 10%. In a few test crystals an s electron was worth about +3.6 mm/s of shift, and a p electron −0.4."]}, "run_times": {"this_property": ["r²SCAN single point with electric field gradients (8 atoms, 3,750 k-points): 27 s on 16 vCPUs (AMD EPYC).", "r²SCAN single point with electric field gradients (8 atoms, 1,805 k-points): 44 s on 4 vCPUs (AMD EPYC).", "r²SCAN single point (8 atoms, 900 k-points): 36 s on 4 vCPUs (AMD EPYC).", "Together these used 13 vCPU-minutes."]}}